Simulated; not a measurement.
{"material": "amorphous Si₅₉Sr₂₄B₁₇ oxynitride with 54% N", "nominal_atomic_percent": {"B": 7.33, "N": 30.71, "O": 26.16, "Si": 25.44, "Sr": 10.35}, "how_its_cells_were_made": "The learned potential PET-MAD-S 1.6 cooled 6 melts of about 102 atoms (starting temperature 3800 to 4400 K) at 100 to 120 K/ps, with its pressure corrected to DFT's, to 45% of their starting temperature, and then to 300 K in a few ps. VASP, in r²SCAN+rVV10 without spin, then relaxed each glass's atoms and volume at 0 K. Springs kept the hot anions from pairing. So fast a quench leaves more disorder than a real glass has, and the composition may really crystallise or unmix.", "caution": "Some of these results are doubtful; see the notes after them.", "cell": "Number 3 of 6. One cell's values scatter about the glass's.", "atoms_in_the_cell": {"B": 7, "N": 31, "O": 27, "Si": 26, "Sr": 11}, "structure": {"method": "A learned potential's quench, last relaxed in r²SCAN+rVV10 by our DFT code.", "cubic_cell_side_angstrom": 11.195, "positions_angstrom": {"B": [[1.58, 4.32, 1.98], [8.28, 7.71, 4.03], [10.71, 4.5, 0.68], [1.43, 6.19, 0.72], [5.06, 6.67, 8.79], [7.63, 1.88, 11.07], [10.71, 3.85, 8.36]], "N": [[7.19, 2.05, 1.2], [4.65, 8.41, 2.76], [8.86, 7.51, 5.4], [7.73, 10.11, 8.71], [4.34, 10.9, 1.5], [9.3, 4.25, 0.66], [6.0, 1.27, 8.03], [8.68, 1.33, 7.76], [10.69, 11.01, 9.0], [1.09, 10.84, 4.57], [6.67, 9.42, 0.36], [9.94, 0.21, 5.43], [7.5, 2.91, 9.99], [5.01, 10.21, 7.5], [8.04, 4.92, 5.06], [2.25, 5.49, 1.64], [1.29, 6.6, 6.68], [10.62, 8.09, 9.49], [0.47, 3.86, 7.45], [5.57, 7.47, 7.88], [7.82, 2.17, 5.19], [2.22, 1.23, 2.43], [0.56, 3.54, 1.22], [7.31, 10.83, 6.02], [10.7, 1.53, 2.99], [8.21, 0.57, 10.55], [1.65, 7.52, 0.18], [7.02, 6.85, 3.57], [0.08, 5.8, 0.29], [5.7, 8.61, 5.34], [5.32, 11.03, 10.12]], "O": [[3.29, 8.29, 6.46], [6.08, 10.74, 3.6], [9.88, 3.79, 9.31], [2.74, 1.67, 5.17], [10.79, 5.27, 5.09], [1.06, 9.2, 7.61], [0.67, 7.91, 3.34], [3.47, 1.99, 0.15], [3.71, 10.78, 4.09], [10.37, 8.36, 0.94], [1.61, 9.8, 10.06], [5.81, 4.04, 5.29], [3.14, 0.97, 8.64], [2.72, 7.71, 8.92], [4.82, 2.27, 2.47], [4.01, 8.75, 10.96], [7.89, 9.14, 3.84], [1.64, 3.71, 3.25], [9.79, 5.77, 7.19], [7.25, 3.68, 7.49], [10.27, 10.02, 2.98], [5.41, 4.24, 0.69], [6.66, 4.18, 2.89], [9.3, 7.49, 2.95], [4.69, 5.85, 9.7], [8.02, 5.74, 9.96], [4.83, 6.04, 4.14]], "Si": [[5.49, 7.57, 3.93], [4.86, 8.62, 6.84], [8.57, 0.9, 6.0], [4.63, 10.07, 2.97], [6.45, 5.25, 4.18], [7.0, 10.5, 10.26], [7.32, 3.61, 5.85], [9.27, 5.93, 5.57], [4.59, 0.3, 8.63], [2.54, 8.46, 10.35], [2.06, 7.85, 7.44], [10.8, 0.15, 3.98], [3.74, 1.35, 1.59], [7.38, 2.31, 8.36], [6.03, 3.18, 1.73], [10.59, 8.44, 2.58], [6.79, 9.8, 4.8], [8.58, 4.28, 10.34], [2.37, 0.53, 4.08], [9.05, 0.16, 9.0], [6.63, 10.84, 7.54], [11.13, 7.46, 10.95], [0.17, 5.37, 6.68], [5.02, 9.97, 0.24], [0.23, 9.5, 9.06], [0.87, 2.34, 2.51]], "Sr": [[1.45, 1.04, 10.55], [10.97, 8.88, 5.53], [4.4, 6.44, 1.02], [8.1, 10.94, 2.0], [2.19, 6.23, 4.16], [4.74, 3.38, 9.83], [1.0, 1.09, 6.76], [5.14, 1.6, 5.03], [9.04, 3.38, 3.06], [8.26, 7.45, 8.21], [8.04, 6.86, 1.02]]}}, "density": {"method": "The volume that VASP's r²SCAN+rVV10 gave after the learned potential's quench.", "known_error": "It was 4% from the measured density (root mean square) in 45 oxide glasses and dense films.", "g_per_cm3": 3.12}, "thermal_conductivity": {"method": "Calculated by the harmonic theory of Allen and Feldman, in r²SCAN+rVV10 without spin, by our plane-wave PAW DFT code. That relaxed the cell's atoms again at its volume, to 0.003 eV/Å, and found its force constants by perturbation theory, at 500 eV and Γ. They were interpolated to 4×4×4 wavevectors, with the long-ranged forces of the Born charges. A mode's diffusivity sums its couplings to the others by the heat flux, and we gave that sum's delta function a Gaussian's standard deviation of 1.5 meV, which is four spacings of the lower half of the modes. The modes have Bose–Einstein statistics, and the structure is frozen at every temperature. Anharmonicity, the long free paths of sound waves, any electrons' heat and a film's interfaces are left out.", "known_error": "It usually reads low, and it failed its check on films. For about 55 bulk oxide glasses at room temperature, it gave a median 0.8 of the measured value, and 0.65 to 1.1 for eight in ten. About a quarter of those were measured as diffusivities, which we multiplied by our own heat capacities. For 19 oxide and nitride films the median was 0.8 too, but that range was 0.5 to 1.6, and it predicted the changes between one laboratory's films no better than assuming none. In–Zn and In–Ga–Zn oxides read 0.45 to 0.75, and no oxide of Hf or Zr could be checked. Other temperatures are nearly unchecked, and the cold values can be much lower still, as Si₃N₄'s was at 100 K.", "at_300_k_w_per_m_k": 0.74, "along_x_y_and_z_at_300_k_w_per_m_k": [0.739, 0.78, 0.701], "by_temperature_w_per_m_k": {"100 K": 0.345, "150 K": 0.492, "200 K": 0.6, "250 K": 0.68, "300 K": 0.74, "400 K": 0.821, "500 K": 0.871, "600 K": 0.903}}, "dielectric_response": {"method": "Perturbation theory in r²SCAN+rVV10 by our DFT code, on a shifted 2×2×2 mesh, with the ions' part from the harmonic modes at Γ. One soft mode can dominate that part in a cell.", "known_error": "These weren't themselves checked against measurements. In 356 oxide cells both constants were a median 2% above those of a method in VASP, whose static constant erred by about 25% against measured oxides. That one was 1.6 to 1.8 times too high for five of nine films with much La or Zr, and only 0.4 to 0.6 of the four highest measured constants, those of Nb₂O₅, SrTa₂O₆, LaLuO₃ and a bismuth borate.", "electronic_dielectric_constant": 3.12, "static_dielectric_constant": 8.37, "mean_born_charges_e": {"B": 1.85, "N": -2.19, "O": -1.88, "Si": 3.02, "Sr": 2.48}}, "notes_on_the_results": {"caution": ["In this cell, as last relaxed in r²SCAN+rVV10 by our DFT code, boron has only two neighbours within 2 Å at 2 of 7 sites. The learned potential's fast quench often leaves such atoms, which a real glass needn't have. In r²SCAN+rVV10, cells with them typically have a harmonic mode at 1,800 to 2,100 cm⁻¹, which cells without them lack."]}, "run_times": ["r²SCAN+rVV10 relaxation, perturbation theory with a field and Allen–Feldman sums in our DFT code (102 atoms): 422 s on 16 vCPUs (AMD EPYC)."]}